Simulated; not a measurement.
{"film": "amorphous GeSe₂", "guest": "Na", "method": "Plane-wave PAW DFT in our DFT code, at Γ, in fixed periodic cells with one added atom of the guest. Many starts were proposed by a learned potential, and r²SCAN found every structure here, with a cutoff of 330 eV, coarse grids and a held total spin. Energies are single points at those structures, with a free spin and the program's search for lower electronic states, in r²SCAN, r²SCAN+rVV10 and PBEsol at 570 eV, and in HSE06 and DD-PBE0 at 510 eV. (The cutoffs are smooth, and the program's warnings quote their upper ends, 10% higher.) Another method may prefer another site, spin or path than r²SCAN's. DD-PBE0 is PBE0 with 1/ε∞ of exact exchange, here 0.18. A full shell with a wide gap was tested for a magnetic state only in r²SCAN. There is no spin–orbit coupling, and no thermal or zero-point term. A cell's highest filled and lowest empty Kohn–Sham levels are given where they lie at the guest, shifted for its images, which can put them outside the gap.", "cells": "The film is modelled by 6 periodic cells, with no surface, which were chosen from 10 for a low energy and a wide gap. First a learned NEP potential quenched them from the melt at a median rate of about 0.5 K/ps under 0.3 GPa, and the learned PET-MAD-S 1.6 annealed those. r²SCAN, in an earlier build of our DFT code, then aged each by keeping whichever of over 100 local disturbances lowered it, and r²SCAN+rVV10 relaxed it to zero stress. This record uses 3 of them. ", "check_against_measurements": "We found no measured energy of solution or charge level to check these against. In As₂Se₃, cells with Cu, Ag or Au are stablest at −1 at mid-gap, while tracers of all three drift as about +1 in the real glass. In HSE06, +1 lies under 0.1 eV higher (4% of the gap or less). The guest's Bader charge is nearly the same at both, so the glass holds the two further electrons. Ten ions' bonds in silica, two silicate glasses and As₂Se₃ were a mean of 3.7% from those in X-ray absorption, and mostly too long, which missed our mark of 3%. The measured ions have compensating charges nearby, which these lack, and six are in a glass of another composition.", "known_errors": "Cells scatter by a median 0.14 eV, and in 10 trials another seed's first search moved the stablest energy by a mean of 0.15 eV (each about 6% of a typical one), and at worst by 0.65 eV. In cells four times as large, 9 energies at charge +1 moved by a mean of 0.02 eV (about 1%), 16 at +2 by 0.10 eV (2%), and 10 at higher charges by 0.25 eV (5%), and at worst by 0.53 eV. About a tenth of charged sites have a potential that is centred away from the guest, and can be further off. VASP's r²SCAN, at the same structures, differed from 21 energies of solution by a mean of 0.04 eV (1.5%). A search twice as hard found a site over 0.1 eV lower for 16 of 81 charges, and ended that much higher for 3. Real films have rarer and deeper sites, and other defects, than a few small cells do, and their density may differ.", "film_alone": {"atoms_in_a_cell": {"Ge": 34, "Se": 68}, "density_g_per_cm3": 4.15, "r²SCAN_permittivity_at_Γ_as_a_median_of_three_cells": {"static": 7.86, "optical": 5.7}, "flaws_summed_over_these_cells": {"Ge with 2 bonds": 5, "Ge with 3 bonds": 3, "Se with 3 bonds": 4, "Se with 1 bonds": 1}}, "definitions": "An energy of solution is that of moving one atom from its own crystal (bcc Na, relaxed in each semilocal method on a dense mesh), or from the vacuum, to the lowest site found in a cell. Any electrons go to or from the middle of that method's gap. A real contact sets another Fermi level, and each eV higher adds the charge × 1 eV, so a negative energy needn't mean that the metal dissolves. A charge is the whole cell's, and needn't be the guest's oxidation state. Its images are corrected by Kumagai and Oba's scheme. Charges from 0 to +1 were tried. A learned potential relaxed over 100 starts in a cell, in its voids and its bonds, and at each charge r²SCAN relaxed the lowest few and some others. The guest replaces no atom, so a slow reaction with the film could end lower. A charge has values only if r²SCAN leaves no loose electron, hole or spin in the film in at least half of the cells, though the film's own bonds may take up or give a pair of electrons. A level under 0 or over the gap lies in a band. Two of the film's atoms count as bonded up to 0.33 Å over their covalent radii's sum, unless both are Si, Ge, B or P and they share two or more N, O or C neighbours. A bond is listed as broken or made only if their distance also changes by over 0.5 Å, and a metal's contacts with metals, Si or Ge aren't listed.", "stablest_charge_at_mid-gap": {"r²SCAN": "+1", "r²SCAN+rVV10": "+1", "PBEsol": "+1", "HSE06": "+1", "DD-PBE0": "+1"}, "its_mean_energy_of_solution_eV": {"from_its_crystal": {"r²SCAN": -1.86, "r²SCAN+rVV10": -1.96, "PBEsol": -1.71}, "from_the_free_atom": {"r²SCAN": -2.94, "r²SCAN+rVV10": -3.09, "PBEsol": -2.86, "HSE06": -2.77, "DD-PBE0": -2.74}}, "references'_moments_μB": {"the_free_atom": 1.0}, "methods_agree_on": {"the_sign_from_its_crystal": true, "the_sign_from_the_free_atom": true}, "by_charge": {"+1": {"mean_from_its_crystal_eV": {"r²SCAN": -1.86, "r²SCAN+rVV10": -1.96, "PBEsol": -1.71}, "mean_from_the_free_atom_eV": {"r²SCAN": -2.94, "r²SCAN+rVV10": -3.09, "PBEsol": -2.86, "HSE06": -2.77, "DD-PBE0": -2.74}, "r²SCAN_lowest_sites": {"cell 1": {"from_its_crystal_eV": -1.81, "charge_correction_in_that_eV": 0.17, "film's_bonds_changed": "none", "neighbours_Å": "Se 2.90, Se 2.91, Se 2.96, Se 3.00, Se 3.05, Se 3.09", "guest's_Bader_charge_e": 0.86, "cell's_moment_μB": 0, "atoms_within_3.6_Å_of_the_guest_xyz": "Se 1.33 1.63 1.99; Se 2.59 -0.46 -1.24; Se 0.59 -2.86 0.48; Se -2.23 1.71 -1.05; Se -0.45 -1.70 -2.49; Se -2.26 -0.10 2.11"}, "cell 2": {"from_its_crystal_eV": -1.78, "charge_correction_in_that_eV": 0.19, "film's_bonds_changed": "none", "neighbours_Å": "Se 3.06, Se 3.14, Se 3.20, Se 3.21, Se 3.36", "guest's_Bader_charge_e": 0.9, "cell's_moment_μB": 0, "atoms_within_3.6_Å_of_the_guest_xyz": "Se 2.60 1.08 1.19; Se -0.34 3.10 0.36; Se 1.95 -2.39 -0.87; Se 0.01 -0.20 -3.21; Se 0.41 -1.47 2.99"}, "cell 3": {"from_its_crystal_eV": -1.98, "charge_correction_in_that_eV": 0.17, "film's_bonds_changed": {"broken": {"Ge–Se": 1}, "made": {"Ge–Se": 1}}, "neighbours_Å": "Se 2.86, Se 3.14, Se 3.16, Se 3.21, Se 3.31", "guest's_Bader_charge_e": 0.88, "cell's_moment_μB": 0, "highest_filled_level": {"share_on_the_guest": 0.01}, "atoms_within_3.6_Å_of_the_guest_xyz": "Se -1.34 -0.66 -2.44; Se -0.43 3.10 -0.25; Se 1.50 1.21 2.51; Se -3.08 0.59 0.67; Se 2.15 1.00 -2.31; Ge 0.66 -0.54 -3.47"}}}}, "charges_with_no_value": {"0": "In r²SCAN much of the spin lies in the film, away from the guest, in most or all of the cells."}, "doubts": ["Some of these results are doubtful; see the notes after them."], "notes_on_the_results": {"doubts": ["At charge +1 in cell 1, the guest binds to or undoes a flaw of the cell's own (Ge with 2 bonds, Se with 3 bonds), which may hold some of the charge, and may be rarer in a real film.", "At charge +1 in cell 1, the film ends 0.15 eV lower in r²SCAN once the guest is taken out again, and that gain isn't counted.", "At charge +1 in cell 3, the guest binds to or undoes a flaw of the cell's own (Se with 1 bonds), which may hold some of the charge, and may be rarer in a real film."]}, "run_times": ["the guest's starting places, by geometry alone, 3 runs: 7 to 8 s each on 4 vCPUs (AMD EPYC 9755).", "relaxations with a learned potential, and not DFT, 12 runs (103 atoms): 2 to 17 s each on one shared H100.", "relaxations at each charge, in r²SCAN at the searches' cutoff, in our DFT code, 3 runs (103 atoms): 45 to 73 s each on one H100.", "single points in r²SCAN, then r²SCAN+rVV10, then PBEsol, with the search for lower states, in our DFT code, 6 runs (102 to 103 atoms): 239 to 732 s each on 8 vCPUs (AMD EPYC, AMD EPYC 9755).", "single points in HSE06, then DD-PBE0, with the search for lower states, in our DFT code, 3 runs (102 atoms): 45 to 49 s each on one H200.", "single points in HSE06, then DD-PBE0, with the search for lower states, in our DFT code, 3 runs (103 atoms): 51 to 55 s each on one H100.", "relaxations of the film with the guest taken out, in r²SCAN at the searches' cutoff, in our DFT code, 3 runs (102 atoms): 100 to 191 s each on 4 vCPUs (AMD EPYC 9755).", "single points in r²SCAN, with the search for lower states, in our DFT code, 2 runs (102 atoms): 147 to 201 s each on 8 vCPUs (AMD EPYC 9755).", "the free atom in r²SCAN, in our DFT code (1 atoms): 24 s on 8 vCPUs (AMD EPYC).", "the free atom in r²SCAN+rVV10, in our DFT code (1 atoms): 30 s on 8 vCPUs (AMD EPYC).", "the free atom in PBEsol, in our DFT code (1 atoms): 10 s on 8 vCPUs (AMD EPYC).", "the free atom in HSE06, in our DFT code (1 atoms): 23 s on 8 vCPUs (AMD EPYC).", "the free atom in DD-PBE0, in our DFT code (1 atoms): 39 s on 8 vCPUs (AMD EPYC).", "the guest's own crystal, relaxed in r²SCAN, in our DFT code (1 atoms): 10 s on 8 vCPUs (AMD EPYC).", "the guest's own crystal, relaxed in r²SCAN+rVV10, in our DFT code (1 atoms): 10 s on 8 vCPUs (AMD EPYC).", "the guest's own crystal, relaxed in PBEsol, in our DFT code (1 atoms): 8 s on 8 vCPUs (AMD EPYC)."]}